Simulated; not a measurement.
{"formula": "MgTiCu4Zn2", "space_group": "P4/mmm", "property": "optical response and colour of a metal", "method": {"name": "r²SCAN", "program": "dft", "known_error": "In our tests on 21 metals, its reflectance near 633 nm missed the measured one by 4 percentage points in the median, but by 19 to 28 in copper, TiN and AuAl₂, and in an earlier test by 38 in VN."}, "notes": ["The spectrum is that of independent particles, without local fields or spin–orbit coupling. The free electrons' damping isn't calculated, but taken as 0.1 eV. The transitions between bands are smeared by 0.1 eV, and their lifetimes, which would smooth peaks and dips, are left out.", "A reflectance is a flat surface's at normal incidence, and the colour is that of its mirror reflection in daylight. They and ε are means over polarisations. The film is free-standing and has that mean ε, and the sunlight is AM1.5G. The sphere is far smaller than the wavelength, and a value for a range is a mean over photon energy. The dip is the lowest clear local minimum from 390 to 750 nm, and its place is only rough.", "r²SCAN puts the filled d bands of Cu too high, so any transitions from them begin too low, in a true metal by some tenths of an eV.", "The lowest plasmon is taken as the first energy at which ε₁ rises through zero with an ε₂ under 2, or under 5 if that zero is sharp. The strongest peak of energy loss can lie far higher. Over 8 eV ε₁ often grazes zero, so the plasmon can be many eV wide, and another zero could have counted. Its energy hasn't been tested against measurement."], "structure": {"cell": {"a": 4.243, "c": 5.937}, "sites": [["Mg", "1a", 0, 0, 0], ["Ti", "1d", 0.5, 0.5, 0.5], ["Cu", "4i", 0, 0.5, 0.2596], ["Zn", "1b", 0, 0, 0.5], ["Zn", "1c", 0.5, 0.5, 0]], "relaxed_in": "r²SCAN", "starting_structure": "a calculated one from the Open Quantum Materials Database"}, "values": {"unscreened_plasma_energy_of_free_electrons_eV": 4.46, "least_unscreened_plasma_energy_over_polarisations_eV": 4.31, "polarisation_of_plasmon_and_onset": "none, as they are those of the mean ε", "lowest_plasmon_eV": 13.52, "interband_onset_eV": null, "reflectance_percent": {"450 nm": 52, "550 nm": 46, "633 nm": 50, "650 nm": 51}, "permittivity_at_633_nm": {"ε1": 0.4, "ε2": 15}, "dip_in_reflectance": {"wavelength_nm": 530, "reflectance_percent": 46}, "interband_ε2": {"0.5 eV": 90, "0.75 eV": 38, "1 eV": 35, "1.25 eV": 24, "1.5 eV": 20, "2 eV": 15, "3 eV": 22, "5 eV": 10}, "colour_CIELAB": {"L*": 74, "a*": 4, "b*": -5, "C*": 7}, "sunlight_absorbed_by_an_opaque_piece_percent": 41, "daylight_through_a_10_nm_film_percent": 28, "width_of_hyperbolic_range_eV": 0.0, "absorption_of_a_small_sphere_in_water_um2_per_um3": {"400 to 700 nm": 13, "700 to 1350 nm": 6.1}, "mean_interband_ε2_from_800_to_2500_nm": 37}, "ground_state": {"method": "r²SCAN", "program": "dft", "energy_above_hull_meV_per_atom": 55, "magnetic_order": "none"}, "notes_on_the_results": {"notes": ["The free electrons' plasma energy is 4.46 eV (4.5 across c and 4.3 along c). The mean ε₁ first rises through zero at 1.93 eV, but with an ε₂ of 15 that is too damped to count as a plasmon. The lowest zero that is sharp, or has little loss, is the plasmon at 13.52 eV.", "Up to 8 eV, the mean ε₂ of the transitions between bands has local peaks of 91 at 0.5 eV, 23 at 3.0 eV and 12 at 4.8 eV. It is already over 1 at 0.3 eV, the lowest energy that is looked at, so no onset is given. A clear window, in which it stays under 1 just above the plasmon, is looked for only where the plasmon lies under 5 eV.", "At 633 nm, by axis, ε is 2.7 + 16i across c and −4.2 + 14i along c. Depending on the polarisation, it reflects 47% across c and 55% along c, a contrast of 7 points by the unrounded values.", "Between 0.5 and 5 eV, a small sphere of it in water absorbs with its most prominent peak at 4.00 eV, where its cross-section for each volume is 58 μm² per μm³ and ε is −1.4 + 5.6i for the polarisation that absorbs most. The sphere's plasmon needs ε₁ near −3.5 and a small ε₂.", "From 4.09 eV to 4.73 eV, ε₁ is negative for one polarisation and positive for another, and that is the widest of several such stretches. But to count as hyperbolic it has to be larger in size than ε₂ in both, and no such range is 0.05 eV wide. Within that stretch it comes nearest at 4.24 eV, where ε is −2.4 + 8.4i across c and 1.6 + 7.9i along c."]}, "run_times": {"this_property": ["r²SCAN single point with independent-particle optics (8 atoms, 500 k-points, 103 bands, k·p interpolation between the k-points): 83 s on 4 vCPUs (AMD EPYC)."]}}